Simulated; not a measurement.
{"formula": "Ce2Rh6H", "space_group": "Fm-3m", "property": "orbital make-up of the electronic states", "method": {"name": "r²SCAN, with Löwdin's projections of the states", "program": "our DFT code", "known_error": "In our tests on 61 crystals, our DFT code and VASP agreed within 0.05 eV on a centre and 1 point on a share nine times in ten, but another choice of orbitals often changes a share by 10 to 60% of itself, and typically moves a centre by 0.1 eV, or by 0.3 for an early metal's d and 0.7 for a metal's p."}, "notes": ["Our DFT code projects the states on free atoms' orbitals, made orthogonal by Löwdin's method, and our own script averages over energy, so counts and shares are approximate.", "A shell's centre is the mean energy of the middle 80% of its filled states, over all its element's atoms, and its marks are the means around their 10% and 90% points. Its count includes its share of the bonds, so a formally empty shell has one too.", "Energies are from the Fermi level, and states are counted down to −12 eV, or −17 for Ce 5d. A shell may have gaps between its marks, so its centre is a mean and needn't be a level. Weight in a distant band can pull a mark far out, and the centre too.", "Densities of states are of both spins, and are converged to about 5%, except beside narrow peaks and in dips. Those at the Fermi level are averaged over about 0.1 eV, so beside a steep edge they take in its tail.", "The rest of the states lies in shells that aren't named, such as most elements' outer s, or in no orbital, as between the atoms. Most metals' empty p shells aren't projected on, so their neighbours' counts and shares take in part of that weight.", "The d shell of Ce is wide enough to take in part of the neighbours' states, so its weight in the filled states and at the Fermi level can be too high.", "These states are calculated without spin–orbit coupling, which would split Ce 4f.", "The remaining notes are on the crystal's structure and ground state.", "r²SCAN leaves the 4f electron of trivalent Ce at the Fermi level, which can make an insulator a metal. A partly filled 4f shell has several states in r²SCAN, and a calculation can end in one that is up to 0.1 eV per atom above the lowest."], "values": {"filled_shells": {"Ce 5d": {"electrons_per_atom": 2.6, "centre_eV": -3.07, "lower_mark_eV": -4.7, "upper_mark_eV": -0.8}, "Ce 4f": {"electrons_per_atom": 1.0, "centre_eV": -1.7, "lower_mark_eV": -3.6, "upper_mark_eV": -0.4}, "Rh 4d": {"electrons_per_atom": 8.2, "centre_eV": -2.54, "lower_mark_eV": -4.3, "upper_mark_eV": -1.0}, "H 1s": {"electrons_per_atom": 1.0, "centre_eV": -7.61, "lower_mark_eV": -8.2, "upper_mark_eV": -3.4}}, "states_at_the_fermi_level_per_eV_per_atom": 0.78, "mean_states_per_eV_per_atom_in_ranges_from_the_fermi_level": {"−1.5 to 0 eV": 0.93, "−0.3 to 0 eV": 0.7, "0 to 0.3 eV": 0.98, "0 to 1.5 eV": 2.37}, "shares_at_the_fermi_level_percent": {"Rh 4d": 66, "Ce 5d": 11, "Ce 4f": 10, "the rest": 13}, "states_at_the_fermi_level_per_eV_per_atom_of_its_element": {"Ce 5d": 0.38, "Ce 4f": 0.36, "Rh 4d": 0.78, "H 1s": 0.014}}, "structure": {"cell": {"a": 8.107}, "sites": [["Ce", "8c", 0.25, 0.25, 0.25], ["Rh", "24e", 0.2516, 0, 0], ["H", "4a", 0, 0, 0]], "relaxed_in": "r²SCAN", "starting_structure": "a calculated one from the Alexandria database"}, "ground_state": {"method": "r²SCAN", "program": "our DFT code", "energy_above_hull_meV_per_atom": 0, "magnetic_order": "none"}, "notes_on_the_results": {"notes": ["Within 1.5 eV of the Fermi level the density of states, per eV and atom and averaged over about 0.1 eV, is highest (8.91) at +1.05 eV. It stays above half of that from +0.88 to +1.18 eV. Within 1.5 eV of the Fermi level it is lowest (0.21) at the upper end of that range."]}, "run_times": {"this_property": ["Our DFT code, r²SCAN single point with density of states (9 atoms, 8×8×8 k-mesh, 14×14×14 k-mesh for the density of states): 38 s on 4 vCPUs (Intel Xeon)."]}}